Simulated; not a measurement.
{"formula": "Hf4AuAl3", "space_group": "Pmm2", "property": "orbital make-up of the electronic states", "method": {"name": "r²SCAN, with Löwdin's projections of the states", "program": "our DFT code", "known_error": "In our tests on 61 crystals, our DFT code and VASP agreed within 0.05 eV on a centre and 1 point on a share nine times in ten, but another choice of orbitals often changes a share by 10 to 60% of itself, and typically moves a centre by 0.1 eV, or by 0.3 for an early metal's d and 0.7 for a metal's p."}, "notes": ["Our DFT code projects the states on free atoms' orbitals, made orthogonal by Löwdin's method, and our own script averages over energy, so counts and shares are approximate.", "A shell's centre is the mean energy of the middle 80% of its filled states, over all its element's atoms, and its marks are the means around their 10% and 90% points. Its count includes its share of the bonds, so a formally empty shell has one too.", "Energies are from the Fermi level, and states are counted down to −12 eV, or −17 for Hf 5d and Al 3p. A shell may have gaps between its marks, so its centre is a mean and needn't be a level. Weight in a distant band can pull a mark far out, and the centre too.", "Densities of states are of both spins, and are converged to about 5%, except beside narrow peaks and in dips. Those at the Fermi level are averaged over about 0.1 eV, so beside a steep edge they take in its tail.", "The rest of the states lies in shells that aren't named, such as most elements' outer s, or in no orbital, as between the atoms. Most metals' empty p shells aren't projected on, so their neighbours' counts and shares take in part of that weight.", "These states are calculated without spin–orbit coupling, which would split Au 5d and Hf 5d."], "values": {"filled_shells": {"Hf 5d": {"electrons_per_atom": 3.1, "centre_eV": -1.81, "lower_mark_eV": -5.3, "upper_mark_eV": -0.3}, "Au 5d": {"electrons_per_atom": 9.5, "centre_eV": -5.56, "lower_mark_eV": -6.3, "upper_mark_eV": -4.0}, "Al 3p": {"electrons_per_atom": 2.4, "centre_eV": -2.88, "lower_mark_eV": -6.6, "upper_mark_eV": -0.7}}, "states_at_the_fermi_level_per_eV_per_atom": 0.67, "mean_states_per_eV_per_atom_in_ranges_from_the_fermi_level": {"−1.5 to 0 eV": 0.79, "−0.3 to 0 eV": 0.83, "0 to 0.3 eV": 0.59, "0 to 1.5 eV": 0.47}, "shares_at_the_fermi_level_percent": {"Hf 5d": 77, "Al 3p": 12, "Au 5d": 3, "the rest": 9}, "states_at_the_fermi_level_per_eV_per_atom_of_its_element": {"Hf 5d": 1.03, "Au 5d": 0.14, "Al 3p": 0.22}}, "structure": {"cell": {"a": 3.289, "b": 4.237, "c": 10.922}, "sites": [["Hf", "1a", 0, 0, 0], ["Hf", "1b", 0, 0.5, 0.3233], ["Hf", "1c", 0.5, 0, 0.4921], ["Hf", "1d", 0.5, 0.5, 0.8284], ["Au", "1a", 0, 0, 0.7308], ["Al", "1b", 0, 0.5, 0.5898], ["Al", "1c", 0.5, 0, 0.231], ["Al", "1d", 0.5, 0.5, 0.0897]], "relaxed_in": "r²SCAN", "starting_structure": "a calculated one from the Alexandria database"}, "ground_state": {"method": "r²SCAN", "program": "our DFT code", "energy_above_hull_meV_per_atom": 45, "magnetic_order": "none"}, "notes_on_the_results": {"notes": ["Within 1.5 eV of the Fermi level the density of states, per eV and atom and averaged over about 0.1 eV, is highest (1.03) at −1.30 eV. It stays above half of that from −2.08 to +0.33 eV, which reaches beyond those 1.5 eV. Within 1.5 eV of the Fermi level it is lowest (0.37) at +1.10 eV."]}, "run_times": {"this_property": ["Our DFT code, r²SCAN single point with density of states (8 atoms, 396 k-points, 1,920-point k-mesh for the density of states): 51 s on 16 vCPUs (AMD EPYC)."]}}